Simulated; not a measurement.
{"formula": "MnHfO4", "space_group": "P2/c", "property": "magnetocrystalline anisotropy and orbital moments", "method": {"name": "r²SCAN with spin–orbit coupling, in the projected form, by second variation", "program": "dft", "known_error": "On insulators with first-row d³ or high-spin d⁵ ions in our tests, it missed the measured anisotropy by up to 0.35 meV per magnetic atom. On eight of those in the DFT code, second variation missed by up to 0.13 meV, which was half of that crystal's measured value, and gave the wrong sign for one with a tiny anisotropy. r²SCAN has no unique form for spins that can tilt. On 60 random magnets with small cells, in the DFT code but with older PAW data and coarser k-meshes, the spin–orbit part in its multicollinear form, which we trust less, differed from the projected form's by a median of 21%, and had the other sign for 6. In the projected form, second variation came within 10% of self-consistent runs for 56 of the 58 of those that had both."}, "notes": ["In the calculated order, spins are opposed in all of the Mn–Mn pairs at 3.03 Å and in none at 4.32 Å. The real crystal's pattern can be another.", "With so heavy an element, second variation can be a third off a self-consistent result.", "The anisotropy is for 0 K, and includes the dipolar energy. We haven't tested the orbital moments against measurements.", "An element's sites are numbered as they come in the structure.", "The remaining notes are on the crystal's structure and ground state.", "In our tests on oxides, the gap in r²SCAN with a U missed measured ones by 0.5 eV on average, and was about as often too wide as too narrow.", "r²SCAN+U can choose the wrong magnetic order, or give one to a crystal that really has none."], "caution": "Some of these results are doubtful; see the notes after them.", "values": {"anisotropy_constant_MJ_per_m3": 0.11, "anisotropy_energy_meV_per_magnetic_atom": 0.041, "easy_axis": "b", "hard_axis": "[1 0 0.05]", "direction_is_clear_of_the_known_error": false, "orbital_moments_μB": {"spins along b": {"Mn": -0.019, "O2": 0.001}, "spins along [0.09 0 1]": {"Mn": -0.018, "O2": 0.002}}}, "structure": {"cell": {"a": 4.744, "b": 5.22, "c": 5.016, "beta": 97.87}, "sites": [["Mn", "2e", 0, 0.1629, 0.25], ["Hf", "2f", 0.5, 0.7132, 0.25], ["O", "4g", 0.23, 0.0826, 0.9757], ["O", "4g", 0.259, 0.4033, 0.4015]], "relaxed_in": "r²SCAN+U (U = 1.7 eV on Mn)", "starting_structure": "a calculated one from the Alexandria database"}, "ground_state": {"method": "r²SCAN+U", "program": "dft", "energy_above_hull_meV_per_atom": 50, "magnetic_order": "antiferromagnetic"}, "notes_on_the_results": {"notes": ["Spin–orbit coupling is added to the collinear state by second variation. In r²SCAN the spin moments within atomic spheres are Mn ±2.42, O2 ±0.05 μB. This calculation leaves out the U, so its moments and gap differ from the ground state's. Without spin–orbit coupling, and on a rough k-mesh, the gap is about 2.0 eV.", "The easiest direction comes out as b. Spins along [0.09 0 1] cost 0.041 meV per magnetic atom more, and along [1 0 0.05], the hardest, 0.091. The barrier between the first two is K = 0.106 MJ/m³. K is less than semilocal functionals usually miss by in an insulator, so which direction is easier isn't settled.", "In meV per magnetic atom, the energy along [0.09 0 1] less that along b is made of +0.0326 from spin–orbit coupling in second variation and +0.0083 from the dipolar fields between the atoms (without a sample's shape). Half the change in each element's spin–orbit energy is Mn +0.0336, Hf +0.0001, O −0.0001. That splits what two elements cause together equally between them, and would add up to the first part if second order were exact.", "Orbital moments are means over a site's atoms, projected on orthogonalised (Löwdin) atomic orbitals, in second variation, and positive where parallel to the atom's spin.", "The dipolar part is summed over the spin density of the run without spin–orbit coupling. It leaves out each atom's field on itself, taking an atom to be all the points that lie nearest to it. With touching spheres as the atoms, it would be +0.0080 meV per magnetic atom, in place of +0.0083.", "In its projected form, r²SCAN sees the spin density only along the direction that is being tested, so a tilt of the spins away from that direction has no exchange field.", "The finest k-mesh has 360 points, with a smearing of 0.05 eV. The directions are compared by their free energies at that smearing. The PAW data and the cutoff, of 594 eV, are the defaults of the DFT code."]}, "run_times": {"this_property": ["r²SCAN single point (24 atoms, 45 k-points, spin-polarised): 40 s on 4 vCPUs (Intel Xeon).", "NumPy and SciPy, dipolar sum over the spin density: 24 s on 4 vCPUs (Intel Xeon).", "r²SCAN single point with force-theorem magnetic anisotropy, continued from the converged state (24 atoms, 45 k-points, 360-point k-mesh for the non-self-consistent bands, spin-polarised): 6.3 min on 4 vCPUs (Intel Xeon).", "Together these used 30 vCPU-minutes."]}}